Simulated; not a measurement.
{"formula": "SmH3", "space_group": "P-3c1", "property": "band gap", "method": {"name": "HSE06, without phonons or spin–orbit coupling", "program": "our DFT code", "known_error": "In our tests on six semiconductors with 4f electrons in the core, HSE06's gap was narrower than the measured one, mostly an edge of absorption, by 0.35 eV on average and by up to 0.6."}, "notes": ["Real 4f levels can lie within the gap, and absorb light below it.", "The remaining notes are on the crystal's structure and ground state.", "Sm is calculated as trivalent, with its 4f electrons held in the core, so their moment and levels are left out. Its PAW file is pslibrary's, regenerated with an added f projector that was set by agreement with VASP."], "structure": {"cell": {"a": 6.533, "c": 6.801}, "sites": [["Sm", "6f", 0.3371, 0, 0.25], ["H", "2a", 0, 0, 0.25], ["H", "4d", "1/3", "2/3", 0.1855], ["H", "12g", 0.0302, 0.3513, 0.9081]], "relaxed_in": "r²SCAN", "starting_structure": "a calculated one from the Materials Project"}, "values": {"band_gap_eV": 0.43, "gap_type": "direct", "valence_top_at": "Γ", "conduction_bottom_at": "Γ", "least_direct_gap_eV": 0.43}, "ground_state": {"method": "r²SCAN", "program": "our DFT code", "energy_above_hull_meV_per_atom": 0, "band_gap_eV": 0.14, "magnetic_order_without_4f_moments": "none"}, "run_times": {"this_property": ["Our DFT code, HSE06 single point (24 atoms, 4×4×4 k-mesh): 31 s on 16 vCPUs (AMD EPYC).", "Our DFT code, HSE06 single point with band energies (24 atoms, 4×4×4 k-mesh, bands at 4 k-points): 2.1 min on 16 vCPUs (AMD EPYC).", "Together these used 42 vCPU-minutes."]}}